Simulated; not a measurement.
{"formula": "HfTi2", "space_group": "Cmcm", "property": "orbital make-up of the electronic states", "method": {"name": "r²SCAN, with Löwdin's projections of the states", "program": "our DFT code", "known_error": "In our tests on 61 crystals, our DFT code and VASP agreed within 0.05 eV on a centre and 1 point on a share nine times in ten, but another choice of orbitals often changes a share by 10 to 60% of itself, and typically moves a centre by 0.1 eV, or by 0.3 for an early metal's d and 0.7 for a metal's p."}, "notes": ["Our DFT code projects the states on free atoms' orbitals, made orthogonal by Löwdin's method, and our own script averages over energy, so counts and shares are approximate.", "A shell's centre is the mean energy of the middle 80% of its filled states, over all its element's atoms, and its marks are the means around their 10% and 90% points. Its count includes its share of the bonds, so a formally empty shell has one too.", "Energies are from the Fermi level, and states are counted down to −17 eV. A shell may have gaps between its marks, so its centre is a mean and needn't be a level. Weight in a distant band can pull a mark far out, and the centre too.", "Densities of states are of both spins, and are converged to about 5%, except beside narrow peaks and in dips. Those at the Fermi level are averaged over about 0.1 eV, so beside a steep edge they take in its tail.", "The rest of the states lies in shells that aren't named, such as most elements' outer s, or in no orbital, as between the atoms. Most metals' empty p shells aren't projected on, so their neighbours' counts and shares take in part of that weight.", "These states are calculated without spin–orbit coupling, which would split Hf 5d."], "structure": {"cell": {"a": 3.054, "b": 15.689, "c": 4.76}, "sites": [["Hf", "4c", 0, 0.0606, 0.25], ["Ti", "4c", 0, 0.3832, 0.25], ["Ti", "4c", 0, 0.7265, 0.25]], "relaxed_in": "r²SCAN", "starting_structure": "a calculated one from the Open Quantum Materials Database"}, "values": {"filled_shells": {"Hf 5d": {"electrons_per_atom": 3.2, "centre_eV": -1.75, "lower_mark_eV": -3.2, "upper_mark_eV": -0.5}, "Ti 3d": {"electrons_per_atom": 2.9, "centre_eV": -1.39, "lower_mark_eV": -2.7, "upper_mark_eV": -0.4}}, "states_at_the_fermi_level_per_eV_per_atom": 0.88, "mean_states_per_eV_per_atom_in_ranges_from_the_fermi_level": {"−1.5 to 0 eV": 1.18, "−0.3 to 0 eV": 0.7, "0 to 0.3 eV": 1.34, "0 to 1.5 eV": 1.76}, "shares_at_the_fermi_level_percent": {"Ti 3d": 70, "Hf 5d": 20, "the rest": 10}, "states_at_the_fermi_level_per_eV_per_atom_of_its_element": {"Hf 5d": 0.53, "Ti 3d": 0.92}}, "ground_state": {"method": "r²SCAN", "program": "our DFT code", "energy_above_hull_meV_per_atom": 55, "magnetic_order": "none"}, "notes_on_the_results": {"notes": ["Within 1.5 eV of the Fermi level the density of states, per eV and atom and averaged over about 0.1 eV, is highest (2.13) at +0.85 eV. Within 1.5 eV of the Fermi level it is lowest (0.67) at −0.30 eV.", "The remaining notes are on the crystal's structure and ground state.", "The crystal lies 55 meV per atom above another structure of this formula, one from OQMD in space group P6/mmm."]}, "run_times": {"this_property": ["Our DFT code, r²SCAN single point with density of states (6 atoms, 1,152 k-points, 6,776-point k-mesh for the density of states): 50 s on 16 vCPUs (Intel Xeon)."]}}